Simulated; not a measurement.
{"series": "Core levels after adsorption of the compounds MI3 on α-cristobalite SiO₂(101) with 4.9 single silanols per nm²", "what_changes": "the central atom M", "about": "These values are gathered from the members' own records, and the series may have further members that aren't given here. A pair of members is compared in the methods that have both. The methods disagree on it if two put it in opposite orders, each by more than any stated margin, and it's otherwise too close to tell if one is within that margin. Signs are counted likewise. A percentage is null where the mean size is within the margin. Agreement between methods doesn't show that they're right.", "quantities": [{"quantity": "I 3d5/2 binding energy from the clean face's vacuum level, in eV", "methods_and_checks": ["Plane-wave PAW DFT in VASP 6.6.1, as the difference of total energies with and without a core hole, corrected on a surface for the hole's periodic images. Each functional takes the same structure, which r²SCAN+rVV10 in our DFT code relaxed, mostly from a learned potential's proposal. Each element's binding energies are tied to one measured line, so the functionals' agreement on their size shows little, and it's their changes between members that test them. The runs have a frozen core, and on our test molecules r²SCAN's 2p shifts of Al, Si, P and S were on average 6 to 7% larger than all-electron PySCF's, by up to 0.6 eV, and some metals' were off by as large a share or more. A small shift whose initial- and final-state parts nearly cancel can be off by a larger one. A member with unlike atoms of an element gives the sort that its note names. Unless the quantity names an element, that atom can be of another element from one member to the next, as the one that binds comes first. Outside metals each face has its own zero, its vacuum level, so a change of binding energy between faces includes that of their potentials, and spectra wouldn't show it as it stands. Members can differ in their site and coverage, and their own records have the known errors."], "members": [{"member": "BI3", "note": "3d5/2 of I in BI3, bonded to B; its sort is unchecked against measurements", "r²SCAN": 625.58, "HSE06": 625.59, "PBEsol": 625.61}, {"member": "AlI3", "note": "3d5/2 of I in AlI3, bonded to Al; its sort is unchecked against measurements", "r²SCAN": 625.63, "HSE06": 625.65, "PBEsol": 625.66}, {"member": "GaI3", "note": "3d5/2 of I in GaI3, bonded to Ga; its sort is unchecked against measurements", "r²SCAN": 625.59, "HSE06": 625.6, "PBEsol": 625.6}, {"member": "InI3", "note": "3d5/2 of I in InI3, bonded to In; its sort is unchecked against measurements", "r²SCAN": 625.51, "HSE06": 625.53, "PBEsol": 625.53}], "agreement": {"margin": 0.1, "all methods": {"on_each_member's_sign": {"agree": 4, "disagree": 0}, "on_each_pair's_order": {"agree": 1, "disagree": 0, "too_close_to_tell": 5}}, "HSE06 against r²SCAN": {"on_each_member's_sign": {"agree": 4, "disagree": 0}, "on_each_pair's_order": {"agree": 1, "disagree": 0, "too_close_to_tell": 5}, "mean_difference": 0.015, "mean_absolute_difference_as_percent_of_the_mean_size": 0.0, "mean_absolute_difference_in_changes_between_members_as_percent_of_their_mean_size": null}, "PBEsol against r²SCAN": {"on_each_member's_sign": {"agree": 4, "disagree": 0}, "on_each_pair's_order": {"agree": 1, "disagree": 0, "too_close_to_tell": 5}, "mean_difference": 0.0225, "mean_absolute_difference_as_percent_of_the_mean_size": 0.0, "mean_absolute_difference_in_changes_between_members_as_percent_of_their_mean_size": null}}}, {"quantity": "shift from the substrate's own line, of a surface atom that the species has changed, in eV", "methods_and_checks": ["Plane-wave PAW DFT in VASP 6.6.1, as the difference of total energies with and without a core hole, corrected on a surface for the hole's periodic images. Each functional takes the same structure, which r²SCAN+rVV10 in our DFT code relaxed, mostly from a learned potential's proposal. Each element's binding energies are tied to one measured line, so the functionals' agreement on their size shows little, and it's their changes between members that test them. The runs have a frozen core, and on our test molecules r²SCAN's 2p shifts of Al, Si, P and S were on average 6 to 7% larger than all-electron PySCF's, by up to 0.6 eV, and some metals' were off by as large a share or more. A small shift whose initial- and final-state parts nearly cancel can be off by a larger one. A member with unlike atoms of an element gives the sort that its note names. Unless the quantity names an element, that atom can be of another element from one member to the next, as the one that binds comes first. Outside metals each face has its own zero, its vacuum level, so a change of binding energy between faces includes that of their potentials, and spectra wouldn't show it as it stands. Members can differ in their site and coverage, and their own records have the known errors."], "members": [{"member": "BI3", "note": "1s of surface O bonded to H and Si, and to B of the species; its sort is unchecked against measurements", "r²SCAN": 2.3, "HSE06": 2.33, "PBEsol": 2.23}, {"member": "AlI3", "note": "1s of surface O bonded to H and Si, and to Al of the species; its sort is unchecked against measurements", "r²SCAN": 1.9, "HSE06": 1.92, "PBEsol": 1.8}, {"member": "GaI3", "note": "1s of surface O bonded to H and Si, and to Ga of the species; its sort is unchecked against measurements", "r²SCAN": 1.3, "HSE06": 1.33, "PBEsol": 1.23}, {"member": "InI3", "note": "1s of surface O bonded to H and Si, and to In of the species; its sort is unchecked against measurements", "r²SCAN": 1.11, "HSE06": 1.13, "PBEsol": 1.02}], "agreement": {"margin": 0.1, "all methods": {"on_each_member's_sign": {"agree": 4, "disagree": 0}, "on_each_pair's_order": {"agree": 6, "disagree": 0}}, "HSE06 against r²SCAN": {"on_each_member's_sign": {"agree": 4, "disagree": 0}, "on_each_pair's_order": {"agree": 6, "disagree": 0}, "mean_difference": 0.025, "mean_absolute_difference_as_percent_of_the_mean_size": 1.5, "mean_absolute_difference_in_changes_between_members_as_percent_of_their_mean_size": 1.0}, "PBEsol against r²SCAN": {"on_each_member's_sign": {"agree": 4, "disagree": 0}, "on_each_pair's_order": {"agree": 6, "disagree": 0}, "mean_difference": -0.0825, "mean_absolute_difference_as_percent_of_the_mean_size": 5.0, "mean_absolute_difference_in_changes_between_members_as_percent_of_their_mean_size": 2.6}}}, {"quantity": "shift of the named atom's line from the free molecule's, in eV", "methods_and_checks": ["Plane-wave PAW DFT in VASP 6.6.1, as the difference of total energies with and without a core hole, corrected on a surface for the hole's periodic images. Each functional takes the same structure, which r²SCAN+rVV10 in our DFT code relaxed, mostly from a learned potential's proposal. Each element's binding energies are tied to one measured line, so the functionals' agreement on their size shows little, and it's their changes between members that test them. The runs have a frozen core, and on our test molecules r²SCAN's 2p shifts of Al, Si, P and S were on average 6 to 7% larger than all-electron PySCF's, by up to 0.6 eV, and some metals' were off by as large a share or more. A small shift whose initial- and final-state parts nearly cancel can be off by a larger one. A member with unlike atoms of an element gives the sort that its note names. Unless the quantity names an element, that atom can be of another element from one member to the next, as the one that binds comes first. Outside metals each face has its own zero, its vacuum level, so a change of binding energy between faces includes that of their potentials, and spectra wouldn't show it as it stands. Members can differ in their site and coverage, and their own records have the known errors."], "members": [{"member": "AlI3", "note": "2p3/2 of Al in AlI3, bonded to 3 I, and to O of the surface; counted from free AlI3's Al bonded to 3 I; its sort is unchecked against measurements", "r²SCAN": -0.79, "HSE06": -0.85, "PBEsol": -0.84}, {"member": "GaI3", "note": "2p3/2 of Ga in GaI3, bonded to 3 I, and to O of the surface; counted from free GaI3's Ga bonded to 3 I; its sort is unchecked against measurements", "r²SCAN": -0.98, "HSE06": -1.01, "PBEsol": -1.0}, {"member": "InI3", "note": "3d5/2 of In in InI3, bonded to 3 I, and to O of the surface; counted from free InI3's In bonded to 3 I; its sort is unchecked against measurements", "r²SCAN": -1.05, "HSE06": -1.08, "PBEsol": -1.07}], "agreement": {"margin": 0.1, "all methods": {"on_each_member's_sign": {"agree": 3, "disagree": 0}, "on_each_pair's_order": {"agree": 2, "disagree": 0, "too_close_to_tell": 1}}, "HSE06 against r²SCAN": {"on_each_member's_sign": {"agree": 3, "disagree": 0}, "on_each_pair's_order": {"agree": 2, "disagree": 0, "too_close_to_tell": 1}, "mean_difference": -0.04, "mean_absolute_difference_as_percent_of_the_mean_size": 4.3, "mean_absolute_difference_in_changes_between_members_as_percent_of_their_mean_size": 11.5}, "PBEsol against r²SCAN": {"on_each_member's_sign": {"agree": 3, "disagree": 0}, "on_each_pair's_order": {"agree": 2, "disagree": 0, "too_close_to_tell": 1}, "mean_difference": -0.03, "mean_absolute_difference_as_percent_of_the_mean_size": 3.2, "mean_absolute_difference_in_changes_between_members_as_percent_of_their_mean_size": 11.5}}}]}